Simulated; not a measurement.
{"formula": "Ti3O5", "space_group": "P2/c", "property": "relaxed structure and formation energy", "method": {"name": "r²SCAN+U (U = 1.4 eV on Ti)", "program": "dft", "known_error": "On oxides and halides with a U in our tests, it missed measured formation enthalpies by 0.03 eV per atom and volumes by 1% on average. Its competing phases and elements may have used any of our builds. Put on one zero, their energies agreed within 0.13 meV per atom in nine of ten, but about one magnetic run in fifty ended in another state."}, "notes": ["The hull is built from a list of measured and predicted phases of these elements, in the same method. Most of those were relaxed by a learned potential and then loosely by DFT, which in a few left the potential's cell as it was.", "The energies of the metals with a U, and of O₂, F₂ and Cl₂, each have a shift that is fitted to measured formation enthalpies.", "A label such as Ti1 counts that element's sites, in the structure's order.", "The formation energy is relative to Ti's fitted energy and O₂'s fitted energy.", "In our tests on six oxides and oxyhalides of Ti or V with one d electron, the gap in r²SCAN with a U was 0.1 to 0.7 eV too narrow in three, but about 0.8 too wide in the three whose measured gaps are only 0.1 to 0.2 eV.", "r²SCAN+U can choose the wrong magnetic order, or give one to a crystal that really has none.", "A U can give moments to a compound with one d electron that really has none, as it does the metal SrVO₃, and VO₂, whose ions really pair."], "caution": "Some of these results are doubtful; see the notes after them.", "values": {"formation_energy_eV_per_atom": -3.222, "energy_above_hull_meV_per_atom": 0, "band_gap_eV": 0.9, "gap_is_direct": false, "least_direct_gap_eV": 0.97, "density_g_per_cm3": 4.25, "volume_Å3_per_atom": 10.92, "magnetic_order": "antiferromagnetic", "kind_of_order_is_decided_in_this_method": true, "net_moment_μB_per_formula_unit": 0.0, "dimensions_of_bonding": 3, "is_polar": false, "nearest_neighbours_Å": {"Ti–O": 1.83}, "neighbours": {"Ti1 and Ti2": "6 O at 1.92 to 2.18 Å [TiO₆ octahedron, uneven bonds, angles 76 to 110°]", "Ti3": "6 O at 1.83 to 2.23 Å [TiO₆ octahedron, uneven bonds, angles 76 to 108°]", "O1, O2, O3 and O6": "4 Ti at 1.96 to 2.23 Å", "O4 and O5": "3 Ti at 1.83 to 2.07 Å"}, "shortest_distances_of_other_pairs_Å": {"Ti–Ti": 2.86}, "lowest_mixture_of_other_formulas": [{"formula": "Ti4O7", "space_group": "P1", "share_of_atoms": 0.688, "formation_energy_eV_per_atom": -3.238, "structure_is_from": "the Materials Project"}, {"formula": "Ti2O3", "space_group": "Immm", "share_of_atoms": 0.312, "formation_energy_eV_per_atom": -3.146, "structure_is_from": "OQMD"}], "energy_above_that_mixture_meV_per_atom": -12}, "measured": ["Measured at 150 K: a = 7.211 Å, b = 5.060 Å, c = 9.965 Å and β = 109.33° (Tanaka et al., Crystal Growth & Design, 2014; COD 4512562). The relaxed volume is 1.9% larger. In the measured cell, the relaxed fractional coordinates put every atom within 0.08 Å of its measured place.", "Measured on Ti3O5 (C2/m): band gap 0.3 eV (single crystal, 295 K, onset of optical conductivity from polarized reflectivity).", "Measured on Ti3O5 (C2/m): band gap 0.14 eV.", "Measured on Ti3O5 (C2/m): density 4.24 g/cm³ (298 K).", "Measured on Ti3O5 (high-temperature monoclinic (anosovite-like), C2/m): density 4.11 g/cm³ (298 K, X-ray density, metastable at room temperature).", "Measured on Ti3O5 (C2/m): formation enthalpy -584 kcal/mol (298 K).", "Measured on Ti3O5 (monoclinic, C2/m): formation enthalpy -2458 kJ/mol.", "Measured on Ti3O5 (β): formation enthalpy -585 kcal/mol (298 K).", "Measured: volume 10.72 Å³/atom (150 K, diffraction)."], "structure": {"cell": {"a": 7.153, "b": 5.14, "c": 10.041, "beta": 108.79}, "sites": [["Ti", "4g", 0.1577, 0.2355, 0.3833], ["Ti", "4g", 0.2519, 0.2498, 0.7544], ["Ti", "4g", 0.3424, 0.2535, 0.1193], ["O", "2e", 0, 0.9426, 0.25], ["O", "2f", 0.5, 0.5398, 0.25], ["O", "4g", 0.1231, 0.3973, 0.1758], ["O", "4g", 0.2195, 0.0819, 0.5667], ["O", "4g", 0.2851, 0.4054, 0.9464], ["O", "4g", 0.396, 0.092, 0.3345]], "relaxed_in": "r²SCAN+U (U = 1.4 eV on Ti)", "before_relaxation": {"source": "a measured one from the Crystallography Open Database", "space_group": "P2/c", "cell": {"a": 7.211, "b": 5.06, "c": 9.965, "beta": 109.33}, "sites": [["Ti", "4g", 0.161, 0.2232, 0.3814], ["Ti", "4g", 0.2519, 0.2466, 0.7539], ["Ti", "4g", 0.339, 0.2612, 0.1215], ["O", "2e", 0, 0.934, 0.25], ["O", "2f", 0.5, 0.554, 0.25], ["O", "4g", 0.117, 0.397, 0.172], ["O", "4g", 0.218, 0.074, 0.564], ["O", "4g", 0.285, 0.41, 0.941], ["O", "4g", 0.394, 0.093, 0.3319]]}}, "notes_on_the_results": {"notes": ["DFT reaches this structure both by itself and after a learned potential has taken the relaxation's first steps. No distortion of lower symmetry was looked for, except any that an order of spins or orbitals brings, so the crystal may be unstable against one.", "Through their 6 O, Ti1 and Ti3 each share a face with 1 Ti, edges with 3 Ti, and corners with 7 Ti (Ti–O–Ti 124 to 140°). Through its 6 O, Ti2 shares edges with 4 Ti, and corners with 8 Ti (Ti–O–Ti 118 to 140°).", "Another structure of this formula, one from our own calculations in space group Cmc2_1, lies 1 meV per atom above the crystal, which counts as a tie, and its volume is about 8% larger.", "Another structure of this formula, a measured one (COD 2310725) in space group C2/m, lies 26 meV per atom above the crystal.", "Against the structure on which the magnetic orders were first compared, the lowest one's relaxation shifts atoms by up to 0.05 Å.", "Occupations of the d shells' natural orbitals, out of 1 for each spin, with U = 1.4 eV on Ti: Ti1, majority 0.92, 0.23, 0.20, 0.14, 0.11 and minority 0.21, 0.19, 0.12, 0.10, 0.07; Ti2, majority 0.91, 0.24, 0.22, 0.11, 0.10 and minority 0.22, 0.21, 0.10 × 2, 0.08; Ti3, majority 0.28, 0.27, 0.23, 0.17, 0.14 and minority 0.28 × 2, 0.20, 0.18, 0.14.", "The electrons with a U may settle in several states, and this is the lowest that a search found in this cell.", "The band gap is indirect, from the zone-boundary point k = (0.5, 0, 0) to a point near k = (0.5, 0.37, −0.01). The least direct gap lies at a point near k = (0.49, 0.2, −0.01). Here k is in the reciprocal axes of the conventional cell."]}, "run_times": {"relaxation_and_ground_state": ["The learned potential PET-MAD, first guess at the structure, which DFT may not use (32 atoms): 12 s on 4 vCPUs (AMD EPYC).", "r²SCAN+U single point, 77 runs: from 7 s (32 atoms, 48 k-points, light settings) to 97 s (32 atoms, 120 k-points, spin-polarised) on 16 vCPUs, summing to 48 min.", "r²SCAN+U single point, 2 runs (32 atoms, 18 k-points, spin-polarised, light settings): 17 to 20 s each on 4 vCPUs (AMD EPYC).", "r²SCAN+U search for the lowest filling of the orbitals, 3 runs (32 atoms, 9 k-points, spin-polarised, light settings): 34 s to 6.3 min each on 4 vCPUs (AMD EPYC), summing to 13 min.", "r²SCAN+U relaxation, 9 runs: from 44 s (32 atoms, 48 k-points, 14 steps) to 2.7 min (32 atoms, 48 k-points, spin-polarised, 10 steps) on 16 vCPUs, summing to 14 min.", "r²SCAN+U single point with band energies, 3 runs (32 atoms, 120 k-points, spin-polarised): from 67 s (bands at 41 k-points) to 1.9 min (bands at 135 k-points) on 16 vCPUs (AMD EPYC), summing to 4.2 min.", "Together these used 18 vCPU-hours."]}}